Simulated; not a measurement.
{"formula": "C6H9BrINO", "space_group": "P2_1/c", "property": "electric field gradients and quadrupole couplings", "method": {"name": "r²SCAN+rVV10", "program": "dft", "known_error": "In our tests on 74 crystals, 83 quadrupole couplings of various elements lay typically 10% from the measured ones, and within 25% four times in five, though small ones can be far off."}, "notes": ["The gradients are for atoms at rest. Vzz is the tensor's principal value of largest size. A coupling is the size of eQVzz/h, for the isotope's tabulated quadrupole moment Q (Stone, IAEA, INDC(NDS)-0833, 2021). A site's number counts its element's sites in the structure's order.", "Spin–orbit coupling is left out, which can move the gradients at and beside I. In our tests it moved some heavy elements' by next to nothing, and Bi's in Bi₂Se₃ by over half.", "Our tests had no ²H, and no ¹⁴N in a molecule. Where water or a CH₃, NH₃ or NH₄ group turns, a measured coupling is an average, and can be far smaller.", "The remaining notes are on the crystal's structure and ground state.", "In a crystal of molecules, the gap in r²SCAN+rVV10 was typically 35 to 45% narrower than by G₀W₀ in our tests."], "structure": {"cell": {"a": 7.579, "b": 6.74, "c": 18.75, "beta": 109.15}, "sites": [["C", "4e", 0.1254, 0.2058, 0.4773], ["C", "4e", 0.126, 0.056, 0.4266], ["C", "4e", 0.234, 0.1868, 0.5526], ["C", "4e", 0.2347, 0.6132, 0.9504], ["C", "4e", 0.3408, 0.0171, 0.5769], ["C", "4e", 0.3417, 0.6329, 0.0261], ["H", "4e", 0.0383, 0.1649, 0.9573], ["H", "4e", 0.0881, 0.6966, 0.1578], ["H", "4e", 0.0594, 0.0426, 0.6768], ["H", "4e", 0.0968, 0.1268, 0.3164], ["H", "4e", 0.2355, 0.1952, 0.0921], ["H", "4e", 0.2441, 0.5129, 0.6961], ["H", "4e", 0.3744, 0.6698, 0.6815], ["H", "4e", 0.4264, 0.0018, 0.6357], ["H", "4e", 0.4268, 0.7641, 0.0453], ["O", "4e", 0.2442, 0.6273, 0.6641], ["N", "4e", 0.0127, 0.0837, 0.348], ["I", "4e", 0.2451, 0.6597, 0.3746], ["Br", "4e", 0.2998, 0.2267, 0.7669]], "relaxed_in": "r²SCAN+rVV10", "starting_structure": "a measured one from the Crystallography Open Database"}, "values": {"sites": {"C1": {"Vzz_1e21_V_per_m2": 2.76, "asymmetry": 0.34}, "C2": {"Vzz_1e21_V_per_m2": -2.67, "asymmetry": 0.78}, "C3": {"Vzz_1e21_V_per_m2": 3.14, "asymmetry": 0.08}, "C4": {"Vzz_1e21_V_per_m2": -2.61, "asymmetry": 0.36}, "C5": {"Vzz_1e21_V_per_m2": 3.15, "asymmetry": 0.08}, "C6": {"Vzz_1e21_V_per_m2": 2.71, "asymmetry": 0.3}, "H1": {"Vzz_1e21_V_per_m2": 2.83, "asymmetry": 0.08, "isotope": "2H", "quadrupole_coupling_size_MHz": 0.195, "highest_NQR_line_MHz": 0.151}, "H2": {"Vzz_1e21_V_per_m2": 1.9, "asymmetry": 0.04, "isotope": "2H", "quadrupole_coupling_size_MHz": 0.132, "highest_NQR_line_MHz": 0.1}, "H3": {"Vzz_1e21_V_per_m2": 2.79, "asymmetry": 0.04, "isotope": "2H", "quadrupole_coupling_size_MHz": 0.192, "highest_NQR_line_MHz": 0.147}, "H4": {"Vzz_1e21_V_per_m2": 2.55, "asymmetry": 0.04, "isotope": "2H", "quadrupole_coupling_size_MHz": 0.176, "highest_NQR_line_MHz": 0.134}, "H5": {"Vzz_1e21_V_per_m2": 2.82, "asymmetry": 0.06, "isotope": "2H", "quadrupole_coupling_size_MHz": 0.195, "highest_NQR_line_MHz": 0.149}, "H6": {"Vzz_1e21_V_per_m2": 3.71, "asymmetry": 0.12, "isotope": "2H", "quadrupole_coupling_size_MHz": 0.257, "highest_NQR_line_MHz": 0.2}, "H7": {"Vzz_1e21_V_per_m2": 3.8, "asymmetry": 0.12, "isotope": "2H", "quadrupole_coupling_size_MHz": 0.263, "highest_NQR_line_MHz": 0.205}, "H8": {"Vzz_1e21_V_per_m2": 2.81, "asymmetry": 0.05, "isotope": "2H", "quadrupole_coupling_size_MHz": 0.194, "highest_NQR_line_MHz": 0.148}, "H9": {"Vzz_1e21_V_per_m2": 2.84, "asymmetry": 0.07, "isotope": "2H", "quadrupole_coupling_size_MHz": 0.196, "highest_NQR_line_MHz": 0.151}, "O": {"Vzz_1e21_V_per_m2": -14.1, "asymmetry": 0.76, "isotope": "17O", "quadrupole_coupling_size_MHz": 8.75, "highest_NQR_line_MHz": 2.41}, "N": {"Vzz_1e21_V_per_m2": 2.75, "asymmetry": 0.73, "isotope": "14N", "quadrupole_coupling_size_MHz": 1.36, "highest_NQR_line_MHz": 1.27}, "I": {"Vzz_1e21_V_per_m2": 113, "asymmetry": 0.05, "isotope": "127I", "quadrupole_coupling_size_MHz": 1887, "highest_NQR_line_MHz": 566}, "Br": {"Vzz_1e21_V_per_m2": -3.15, "asymmetry": 0.49, "Vzz_axis": "at 54° to the line to its nearest atom, an H", "isotope": "79Br", "quadrupole_coupling_size_MHz": 23.5, "highest_NQR_line_MHz": 12.2}}}, "ground_state": {"method": "r²SCAN+rVV10", "program": "dft", "energy_above_hull_meV_per_atom": 157, "magnetic_order": "none"}, "notes_on_the_results": {"notes": ["By Löwdin's projections, Br's p orbital along the axis of Vzz holds 1.90 electrons, and the two across it 1.86 each on average. These counts move charge from anions to cations, so they compare only between sites with like neighbours, and to about 0.03 electron. In our tests an imbalance of under 0.2 electron followed the gradient poorly."]}, "run_times": {"this_property": ["r²SCAN+rVV10 single point with electric field gradients (76 atoms, 50 k-points): 40 s on 16 vCPUs (Intel Xeon).", "r²SCAN+rVV10 single point (76 atoms, 50 k-points): 38 s on 16 vCPUs (Intel Xeon).", "Together these used 21 vCPU-minutes."]}}